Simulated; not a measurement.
{"formula": "Fe2P2O7", "space_group": "P-1", "property": "spontaneous polarisation and its reversal", "method": {"name": "the symmetry of the structure as r²SCAN+U (U = 2.5 eV on Fe) relaxed it, within 0.03 Å", "program": "dft", "known_error": "A shallow polar well can be lost in this method, as that of SbSI, a real ferroelectric, was in our tests."}, "notes": ["The remaining notes are on the crystal's structure and ground state.", "In our tests on oxides, the gap in r²SCAN with a U missed measured ones by 0.5 eV on average, and was about as often too wide as too narrow.", "r²SCAN+U can choose the wrong magnetic order, or give one to a crystal that really has none."], "structure": {"cell": {"a": 4.502, "b": 5.254, "c": 5.525, "alpha": 103.67, "beta": 97.92, "gamma": 99.14}, "sites": [["Fe", "2i", 0.4825, 0.3184, 0.6994], ["P", "2i", 0.0915, 0.7843, 0.7868], ["O", "1a", 0, 0, 0], ["O", "2i", 0.2125, 0.3812, 0.3699], ["O", "2i", 0.2761, 0.9355, 0.6356], ["O", "2i", 0.2788, 0.6226, 0.9196]], "relaxed_in": "r²SCAN+U (U = 2.5 eV on Fe)", "starting_structure": "a measured one from the Crystallography Open Database"}, "values": {"spontaneous_polarisation_μC_per_cm2": 0}, "ground_state": {"method": "r²SCAN+U", "program": "dft", "energy_above_hull_meV_per_atom": 0, "magnetic_order": "antiferromagnetic"}, "notes_on_the_results": {"notes": ["The polar starting structure relaxes into one that isn't polar, and so has nothing to reverse.", "The remaining notes are on the crystal's structure and ground state.", "The crystal's relaxation began in space group P1 with 11 atoms in the primitive cell, and ended within 0.03 Å of the higher symmetry of space group P-1."]}}